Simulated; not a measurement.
{"formula": "TiFeRuSi", "space_group": "F-43m", "property": "point defect", "of": {"defect": "Sb on Si's site"}, "method": {"name": "HSE06 supercell at one k-point, with the atoms held where r²SCAN left them after a search in PBEsol, and corrected for its size", "program": "VASP 6.6.1, with our DFT code for the band gap and the permittivities, and pydefect 0.10.1 for the correction"}, "notes": ["Charges from +1 to −1 were calculated, in a supercell of 64 atoms whose images lie 10.1 Å apart. There, at one mean-value k-point, away from Γ, VASP relaxed eight defect structures with PBEsol, and then, with r²SCAN, the best at each charge that the defect held. A relaxation stops, often at its first step in the second functional, once it is predicted to gain under 4 meV more in the first or 8 meV in the second, and that gain is counted. One that runs out of steps may have up to 50 meV left. The size correction (after Kumagai and Oba) uses a static permittivity of 52.", "Only the nearest neighbours are listed, so longer bonds may be left out.", "HSE06 may make the gap of a non-magnetic compound of Fe far too wide, as it does pyrite's by over 1 eV, so levels may lie nearer one edge or both than is given.", "The remaining notes are on the crystal's structure and ground state.", "r²SCAN puts the magnetic metals Cr, Fe and Co too low in energy beside many of their compounds, so one that has been made can seem unstable, most of all where that element is among its competing phases.", "In an intermetallic compound, boride, carbide or silicide of a transition metal, the gap in r²SCAN can be too wide as well as too narrow."], "caution": "Some of these results are doubtful; see the notes after them.", "values": {"host_band_gap_eV": 1.37, "stable_charges": null, "transition_levels": [{"charges": "+1/0", "above_valence_band_eV": null, "below_conduction_band_eV": null}]}, "structure": {"cell": {"a": 5.821}, "sites": [["Ti", "4a", 0, 0, 0], ["Fe", "4c", 0.25, 0.25, 0.25], ["Ru", "4d", 0.75, 0.75, 0.75], ["Si", "4b", 0.5, 0.5, 0.5]], "relaxed_in": "r²SCAN", "starting_structure": "a calculated one from the Open Quantum Materials Database"}, "ground_state": {"method": "r²SCAN", "program": "our DFT code", "energy_above_hull_meV_per_atom": 39, "magnetic_order": "none"}, "notes_on_the_results": {"notes": ["VASP then ran HSE06 on two of the defect's structures and on the perfect cell, with the atoms held. Those are the states that were stable in r²SCAN or might become so, and the hybrid hasn't tested any other charge. The valence-band top is the perfect cell's highest level, moved by r²SCAN's step from its k-point to the true top, and the gap of 1.4 eV is HSE06's by our DFT code.", "As the Fermi level rises through the gap, the defect's charge seems to go from +1 to 0. (+1/0) isn't settled, and came out 0.82 eV above the valence-band top and 0.55 eV below the conduction-band bottom. No negative state was found to be stable in the gap.", "Counting from the valence-band top, the study from r²SCAN's energies, in the same gap, has (+1/0) shallow, under 0.01 eV from the conduction-band bottom by a hydrogen-like model.", "At a charge of +1, it has 4 Fe at 2.57 Å, 4 Ru at 2.59 Å and 6 Ti at 2.95 Å, where Si had 4 Fe at 2.52 Å, 4 Ru at 2.52 Å and 6 Ti at 2.91 Å. At a charge of 0, with one unpaired electron and 55% of the atoms' spin on two Fe, it has 4 Fe at 2.58 Å, 4 Ru at 2.59 Å and 6 Ti at 2.95 Å, where Si had 4 Fe at 2.52 Å, 4 Ru at 2.52 Å and 6 Ti at 2.91 Å.", "At a charge of 0 the host's own atoms have taken moments in the hybrid, which the runs without spin lack. That can make it far too stable, so these levels and energies can't be trusted. At a charge of −1 the extra electrons spread widely from each of the search's usual starting structures that settled in PBEsol, whose conduction band lies too low. So three distorted starting structures were relaxed again at a k-point where that band lies 0.20 eV higher. None gave a settled structure with those electrons localised in the gap. A DX centre isn't ruled out."], "on_the_method": {"known_error": "Twenty donors' levels were 0.13 eV from measured ones on average, but the eight deeper than 0.1 eV were 0.3 off and the worst 1.2."}}, "run_times": {"this_property": ["Our DFT code, r²SCAN single point (4 atoms, 6×6×6 k-mesh): 5 s on 4 vCPUs (AMD EPYC).", "Our DFT code, HSE06 single point with band energies (4 atoms, 7×7×7 k-mesh, bands at 2 k-points): 20 s on 16 vCPUs (AMD EPYC).", "Our DFT code, r²SCAN single point with band energies (4 atoms, 7×7×7 k-mesh, bands at 4 k-points): 5 s on 4 vCPUs (AMD EPYC).", "Our DFT code, r²SCAN DFPT Γ-point phonons, permittivity and Born charges with their ground state (4 atoms, 9×9×9 k-mesh, further k-points of its own for the field's response): 31 s on 4 vCPUs (AMD EPYC).", "pydefect, finite-size charge corrections, 8 runs: 2 to 3 s each on 4 vCPUs (AMD EPYC), summing to 19 s.", "Its runs, timed or not, include those on the perfect crystal, and the semilocal search for the defect's structures."]}}